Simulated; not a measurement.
{"molecule": "Si(NH2)3", "what": "The cross section and rate for the ionisation of triamidosilicon by electrons, with its polarisability, in the gas", "formula": "H6N3Si", "ligands": {"NH2": "amido"}, "about": "Each species is calculated as one molecule in vacuum, in its lowest form found. Molecules are chosen to fill series, and some have never been made.", "series": ["The ions of M(NH2)3, in the gas", "The ions of Si(NH2)2X, in the gas", "The ions of SiX3, in the gas", "The ions of SiH₃₋ₙ(NH2)ₙ, in the gas", "The ions of SiMe₃₋ₙ(NH2)ₙ, in the gas", "The ions of SiF₃₋ₙ(NH2)ₙ, in the gas", "The ions of SiCl₃₋ₙ(NH2)ₙ, in the gas", "The ions of Si(NH2)ₙ, in the gas", "The ions of Si(NH2)₃₋ₙ(NMe2)ₙ, in the gas", "The ions of Si(NH2)₃₋ₙ(OMe)ₙ, in the gas"], "method": {"structure": "The lowest form found of the neutral, a doublet, from starts that the learned potential OrbMol-v2 proposed. It was relaxed in ωB97X-D3(BJ), in PySCF.", "cross_section": "The binary-encounter-Bethe (BEB) model of Kim and Rudd (Phys. Rev. A 50, 3954), a formula with no fitted constant, on the binding and kinetic energies of Hartree–Fock orbitals from PySCF 2.15.1. Those are in def2-TZVP. The level with the largest share (97%) of the orbital that ωB97X-D3(BJ)'s ion lacks is moved to ωB97M-V's vertical ionisation energy, as is any that lies above that, and the others keep Hartree–Fock's energies, which are often too deep. The rates depend strongly on those levels, so they're rougher than the peak. It's the total over all the ions that a collision gives, but leaves out excitation followed by autoionisation. Orbitals of like energies are listed together. Atoms beyond Ne have that basis uncontracted, and SBKJC core potentials, after Huo and Kim (Chem. Phys. Lett. 319, 576). Ionisation from those cores is left out.", "on_G₀W₀'s_levels": "The same sum, on ωB97X-D3(BJ)'s orbitals in that basis, with their binding energies from PySCF's G₀W₀ (density-fitted, by analytic continuation), and with no level moved. Each estimates a band of the photoelectron spectrum, without spin–orbit coupling, though beyond about 20 eV a real band often breaks up into satellites. Levels that DFT puts deeper than 40 eV only keep DFT's energies, and are marked so. A level's make-up is Löwdin's, in the free atoms' orbitals. Each spin has levels of its own, which only roughly stand for the ion's multiplets.", "dipole_and_polarisability": "ωB97M-V without its VV10 term, in PySCF, with all electrons in x2c-TZVPPall and diffuse functions. The polarisability is the electronic part alone, from the dipole in small static fields."}, "checks_against_measurements": ["On 13 measured peak cross sections of main-group molecules (etchants, CO2 and halides of Si, Ga, Ge and Sn), BEB on Hartree–Fock's levels is off by a mean of 1.54 Å² (20.6%), and it misses the limits that were set beforehand (20% in values, 50% in their differences, and 85% of those with the right sign). Its mean signed error is -9.8%, and its largest is 3.71 Å². Its differences between related molecules are 38% off, and 10 of the 11 that are clearly not zero have the right sign. On those 13, BEB on G₀W₀'s levels is off by 22.7%, and misses the limits too. On 7 more (alcohols, oxides of nitrogen and C2H2), which are too few to judge, the two are off by 12.5% and 20.6%, or 16.1% and 19.5% with a rough value for SiMe4.", "The rates, and the cross sections away from the peak, aren't checked.", "On 240 measured photoelectron bands up to 20 eV, of 50 small closed-shell molecules with no metal (matched in order), G₀W₀ is off by a mean of 0.24 eV (1.6%) and at most 1.0 eV, which passes the limit of 3% that was set beforehand. On 58 measured first bands of closed shells, many with heavy atoms, G₀W₀ is off by a mean of 0.15 eV (1.3%) and at most 0.5 eV, which passes the limit of 3% that was set beforehand. Radicals' aren't checked.", "On 16 measured polarisabilities (of hydrides, halides, three metallocenes and OsO4), ωB97M-V is off by a mean of 0.31 Å³ (3.6%), which passes the limit of 6% that was set beforehand, as do its trends. It had no case like this one, so this counts as unchecked."], "vertical_ionisation_energy_eV": {"ωB97M-V": 6.66, "PBE0-D3(BJ)": 6.79, "r²SCAN-D4": 6.73, "B2GP-PLYP-D3(BJ)": 6.73, "CCSD(T)": 6.74}, "Hartree–Fock_orbitals_[binding_eV,kinetic_eV,electrons]": [[7.8, 28.5, 1, "moved to the ionisation energy"], [10.8, 39.7, 2], [11.1, 37.3, 1], [11.4, 41.2, 2], [12.2, 33.2, 1], [15.1, 39.6, 4], [17.3, 34.5, 2], [17.6, 34.2, 4], [18.6, 29.8, 1], [19.1, 28.5, 1], [30.1, 49.9, 4], [31.1, 45.1, 2], [422.3, 601.8, 6]], "BEB_cross_section_Å²": {"8 eV": 0.254, "10 eV": 0.616, "12 eV": 1.11, "15 eV": 2.24, "20 eV": 4.37, "30 eV": 7.64, "50 eV": 10.4, "70 eV": 11.0, "100 eV": 10.6, "200 eV": 8.45, "500 eV": 4.95, "1000 eV": 3.0}, "its_peak": {"eV": 74, "Å²": 11.0}, "BEB_rate_coefficient_for_Maxwellian_electrons_m³_per_s": {"kT = 2 eV": {"value": 7.7e-16, "with_the_methods'_highest_and_lowest_ionisation_energies": [7.1e-16, 7.7e-16]}, "kT = 3 eV": {"value": 3.9e-15, "with_the_methods'_highest_and_lowest_ionisation_energies": [3.7e-15, 3.9e-15]}, "kT = 5 eV": {"value": 1.9e-14, "with_the_methods'_highest_and_lowest_ionisation_energies": [1.8e-14, 1.9e-14]}, "kT = 10 eV": {"value": 8.2e-14, "with_the_methods'_highest_and_lowest_ionisation_energies": [8.1e-14, 8.2e-14]}}, "on_G₀W₀'s_levels": {"G₀W₀_levels_[binding_eV,kinetic_eV,electrons,make-up]": [[7.0, 29.6, 1, "37% N 2p, 33% Si 3p"], [10.0, 40.9, 2, "93% N 2p"], [10.3, 41.9, 2, "94% N 2p"], [10.4, 36.6, 1, "79% N 2p"], [11.1, 33.7, 1, "67% N 2p, 24% Si 3p"], [14.0, 40.7, 4, "74% N 2p"], [16.4, 35.1, 2, "64% N 2p, 30% H 1s"], [16.7, 34.9, 4, "66% N 2p, 30% H 1s"], [17.5, 29.2, 2, "66% N 2p, 20% Si 3s"], [26.3, 50.9, 4, "62% N 2s, 26% H 1s"], [27.0, 45.4, 2, "59% N 2s, 25% H 1s"], [391.2, 601.4, 6, "100% N 1s", "DFT's"]], "BEB_cross_section_Å²": {"8 eV": 0.165, "10 eV": 0.494, "12 eV": 1.31, "15 eV": 2.67, "20 eV": 5.18, "30 eV": 8.76, "50 eV": 11.6, "70 eV": 12.2, "100 eV": 11.8, "200 eV": 9.26, "500 eV": 5.4, "1000 eV": 3.26}, "its_peak": {"eV": 71, "Å²": 12.2}, "BEB_rate_coefficient_for_Maxwellian_electrons_m³_per_s": {"kT = 2 eV": 7.5e-16, "kT = 3 eV": 4.2e-15, "kT = 5 eV": 2.1e-14, "kT = 10 eV": 9.4e-14}, "agreement": "Its first level, at 6.99 eV, is 5% above ωB97M-V's vertical ionisation energy. Its peak is 11% above that on Hartree–Fock's levels, and its rate at kT = 3 eV is 8% above theirs."}, "in_ωB97M-V": {"dipole_moment_D": 0.25, "mean_polarisability_Å³": 9.52}, "atoms_in_ωB97X-D3(BJ)_Å": "Si 0.000 0.000 0.000; N -0.755 -1.074 -1.125; H -0.993 -2.016 -0.860; H -1.434 -0.684 -1.762; N -0.451 1.615 -0.425; H -1.260 2.050 -0.011; H 0.289 2.281 -0.587; N 1.712 -0.141 -0.200; H 2.338 0.035 0.570; H 2.054 -0.880 -0.796", "run_times": ["ωB97X-D3(BJ) relaxations of a neutral species, with its vibrations, and its single points in four functionals and with spin–orbit coupling, and its ions at that structure, its Hartree–Fock orbitals and its dipole in small fields, in PySCF (10 atoms): 512 s on 4 vCPUs (AMD EPYC).", "ωB97X-D3(BJ) single points of a neutral and its cation, with the neutral's Hartree–Fock orbitals and G0W0 levels, in PySCF (10 atoms): 34 s on 4 vCPUs (AMD EPYC)."]}